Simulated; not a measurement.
{"title": "Co-reactant's ligand exchange, on β-Si₃N₄(0001) with 6.0 NH₂ and 6.0 NH per nm²: first SiH(NMe₂)₃ binds at N–H and loses NMe₂ as HNMe₂; and in this step NH₃ replaces the grafted group's NMe₂ with NH₂, releasing HNMe₂", "sort": "co-reactant's ligand exchange", "process": "Steps of this sort occur in a co-reactant's half-cycle of atomic layer deposition. These molecules and this surface are one of many combinations that were calculated for comparison, and need not be a working process.", "equation": "N–SiH(NMe₂)₂* + NH₃ → N–SiH(NH₂)(NMe₂)* + HNMe₂", "notation": "A star marks what is bound to the surface. The atoms before a grafted atom count the surface's hydrogens that its ligands have taken, and it may be bonded to more. NMe₂ is dimethylamido.", "surface": "β-Si₃N₄(0001) with 6.0 NH₂ and 6.0 NH per nm², carrying the product of N–H* + SiH(NMe₂)₃ → N–SiH(NMe₂)₂* + HNMe₂. Its Si atom is bonded to one NH of the face's own", "molecules": ["SiH(NMe₂)₃, tris(dimethylamino)silane (3DMAS)", "NH₃, ammonia", "HNMe₂, dimethylamine"], "series": [{"series": "on several surfaces: first SiH(NMe₂)₃ binds at X–H and loses NMe₂ as HNMe₂; and in this step NH₃ replaces the grafted group's NMe₂ with NH₂, releasing HNMe₂", "what_changes": "the surface", "here": "β-Si₃N₄(0001) with 6.0 NH₂ and 6.0 NH per nm²"}, {"series": "on β-Si₃N₄(0001) with 6.0 NH₂ and 6.0 NH per nm²: first SiHL₃ binds at N–H and loses L as HL; and in this step NH₃ replaces the grafted group's L with NH₂, releasing HL", "what_changes": "the ligand L", "here": "NMe₂"}, {"series": "on β-Si₃N₄(0001) with 6.0 NH₂ and 6.0 NH per nm²: first a precursor of Si binds at N–H and loses NMe₂ as HNMe₂; and in this step NH₃ replaces the grafted group's NMe₂ with NH₂, releasing HNMe₂", "what_changes": "the rest of the precursor", "here": "SiH(NMe₂)₃"}, {"series": "on β-Si₃N₄(0001) with 6.0 NH₂ and 6.0 NH per nm²: first SiH(NMe₂)₃ binds at N–H and loses NMe₂ as HNMe₂; and in this step HY replaces the grafted group's NMe₂ with Y, releasing HNMe₂", "what_changes": "the molecule HY", "here": "NH₃"}, {"series": "on β-Si₃N₄(0001) with 6.0 NH₂ and 6.0 NH per nm²: first SiH(NMe₂)₃ binds at N–H and loses NMe₂ as HNMe₂; and in this step NH₃ replaces the grafted group's NMe₂ with NH₂, releasing HNMe₂, with or without a helper, whose own adsorption counts in energies from the gas", "what_changes": "the helping molecule", "here": "none"}, {"series": "on β-Si₃N₄(0001) with 6.0 NH₂ and 6.0 NH per nm²: NH₃ replaces one NMe₂ of grafted SiH(NMe₂)₃ after another", "what_changes": "the number of ligands already replaced", "here": 0}], "method": {"slab": "The slab was cut from the bulk crystal, with five atomic planes. Its lowest layers are held at the bulk's places, and their cut bonds are capped with H. Its top was annealed with the learned potential PET-MAD-S 1.6, and r²SCAN+rVV10 then chose among several forms. The cell has r²SCAN+rVV10's own lattice constants. The crystal's own narrow channels run straight through the slab, to its held back. For this record DFT relaxed all but the 60 held atoms of the slab's 178 (Si₄₆C₄H₅₇N₇₁), in a periodic cell of 13.16 by 13.16 Å at 120° (1.50 nm²) that is 27.5 Å high.", "dft": "Plane-wave PAW DFT in our DFT code, with a cutoff of 510 eV (around which the plane waves fade out), the Γ point alone, Gaussian smearing of 0.01 eV and a dipole correction. Each gas is one molecule in a box, at the same cutoff. Structures were converged on r²SCAN+rVV10's own forces, to 0.03 eV/Å unless a doubt says otherwise, by our optimiser, in which a learned potential only chooses the next point. Each energy is then a single point with a search for lower electronic states, magnetic ones included. The values in HSE06-D3(BJ), rev-vdW-DF2, RPBE and ωB97M-V are such single points on r²SCAN+rVV10's structures, and not those methods' own minima or saddles. RPBE has no dispersion term, so can put a state that dispersion binds, as it does a large adsorbed molecule, far too high.", "search": "Paths were searched with the potential PET-MAD (PET-MAD-S 1.6, learned from r²SCAN without spin), with D3(BJ) added. From 8 choices of reacting atoms it relaxed 208 poses with the bonds half made, tried to climb from 32 of them to saddles, and drove the bonds from 20 other starts, and found 42 paths, repeats included. The choices were of these sorts: at the grafted Si, with the molecule's hydrogen going straight to the NMe₂; at the grafted Si, with the molecule's proton passed on by an NH₂ bonded to one Si; at the grafted Si, with the molecule's proton passed on by an NH bonded to two Si. A second learned potential made 155 further searches for saddles and relaxed 200 poses of the adsorbed gas. 8 of the lowest paths were then tried in DFT. The record gives one that runs downhill from the gas if there is one, and otherwise the lowest, preferring those without side reactions. Each saddle has a negative curvature in DFT, and was followed down on both sides. A lower path, or another reaction altogether, may exist. Any barrier between the gas and the path's start wasn't searched for in DFT.", "clusters": "A value “on a cluster” is the slab's in ωB97M-V, plus the named method's less ωB97M-V's on C2H14N4Si, which is cut from each structure around the reacting atoms, with H on its 3 cut bonds. A gas is its own cluster. Those runs are our DFT code's, all-electron and scalar-relativistic, with the functionals in x2c-TZVPPall with added diffuse functions, and with no counterpoise correction. CCSD(T) is on restricted Hartree–Fock orbitals, with a frozen core and frozen natural orbitals, in x2c-TZVPPall, and MP2 adds the step to x2c-QZVPPall with diffuse functions, without extrapolating. Whatever the cluster leaves out, such as most of a molecule's binding by dispersion, stays the hybrid's. As a test of the cut, the change from r²SCAN+rVV10 to ωB97M-V in the barrier differs by 0.01 eV between cluster and slab, or 1% of that value.", "zero_point_terms": "They are harmonic, from the vibrations of 18 atoms at and around the reacting bonds, with all the others held. Each is for r²SCAN+rVV10's own states, and needn't suit a method whose value is between others.", "warnings": "The optimiser's points go through the program's interface for dynamics, which can warn of a trajectory's energy whenever the search jumps to an unrelated structure. A real change of electronic state at a given structure shows against its single point, and is then listed as a doubt."}, "known_errors": ["This sort of step missed our check against measurements. Against 4 measured apparent activation energies, of silanes with silica's OH and of water with Al–CH₃, with zero-point terms added, r²SCAN+rVV10 was off by 0.27 eV on average (31% of their mean size), and too low in 2. On the same structures the error was 0.26 eV (30%) in HSE06-D3(BJ), 0.28 eV (33%) in rev-vdW-DF2, 0.48 eV (56%) in RPBE. Of 5 differences over 0.3 eV between those cases, r²SCAN+rVV10 had the right sign in 3, and was off by 0.45 eV (55%) on average. One reference was measured in supercritical CO₂, and one is our slope through two measured rates. No barrier of a metal precursor, or on a nitride, was checked. As a rough test of energies, one molecule's ligand exchanges in r²SCAN+rVV10 released this share of a whole cycle's measured heat, which includes the film's condensation: 72% for Al₂O₃.", "In 97 random steps of this kind, searched with one potential, a second search with twice the tries found a path more than 0.1 eV lower, or one with no barrier, in 16, where barriers averaged 0.9 eV. Three slower ones hadn't ended, and neither search can find a mechanism that wasn't among its routes.", "On our structures, mostly of non-metals, VASP's single points repeated 133 of r²SCAN+rVV10's barriers to 0.008 eV on average (1% of their mean size), and 159 reaction energies to 0.012 eV (1%). A finer k-mesh moved such values by under 0.01 eV on average (under 1%), and by 0.17 eV at most.", "Energies are electronic ones, extrapolated to no smearing, with no zero-point, thermal or entropy terms and no spin–orbit coupling. They hold for this slab and coverage, and the slab's size wasn't varied for this case."], "reacting_bonds": {"site_and_mechanism": "at the grafted Si, with the molecule's hydrogen going straight to the NMe₂", "bonds_to_form": ["H180–N162", "Si159–N179"], "bonds_to_break": ["N179–H180"], "bonds_free_to_break_or_stay": ["Si159–N162"]}, "outcome": "One saddle was found on the path.", "values": [{"quantity": "barrier", "definition": "The energy of the saddle less that of the adsorbed complex. The path itself starts 0.07 eV above the latter, and no barrier between those two was calculated.", "eV": {"r²SCAN+rVV10": 1.34, "CCSD(T) on a cluster": 1.52, "HSE06-D3(BJ)": 1.39, "rev-vdW-DF2": 1.33, "RPBE": 1.5, "ωB97M-V": 1.51}, "agreement": "The slab's 4 methods with dispersion span 0.18 eV, or 13% of r²SCAN+rVV10's value.", "zero_point_term_to_add_eV": {"r²SCAN+rVV10": -0.04}}, {"quantity": "saddle's energy from the gas", "definition": "The energy of the saddle less that of the reactants apart. It's negative where the saddle lies below the gas's level.", "eV": {"r²SCAN+rVV10": 0.95, "CCSD(T) on a cluster": 1.14, "HSE06-D3(BJ)": 1.02, "rev-vdW-DF2": 0.97, "RPBE": 1.48, "ωB97M-V": 1.13}, "agreement": "The slab's 4 methods with dispersion agree on the sign, and span 0.18 eV, or 19% of r²SCAN+rVV10's value. RPBE, without dispersion, has the same sign as r²SCAN+rVV10.", "zero_point_term_to_add_eV": {"r²SCAN+rVV10": 0.03}}, {"quantity": "reverse barrier", "definition": "The energy of the saddle less that of the path's end.", "eV": {"r²SCAN+rVV10": 1.11, "CCSD(T) on a cluster": 1.24, "HSE06-D3(BJ)": 1.21, "rev-vdW-DF2": 1.12, "RPBE": 1.71, "ωB97M-V": 1.25}, "agreement": "The slab's 4 methods with dispersion span 0.14 eV, or 13% of r²SCAN+rVV10's value.", "zero_point_term_to_add_eV": {"r²SCAN+rVV10": -0.07}}, {"quantity": "adsorption energy", "definition": "The energy of the adsorbed complex less that of the reactants apart. It's negative where the gas binds, before it reacts. Only places near the reacting sites were searched.", "eV": {"r²SCAN+rVV10": -0.4, "CCSD(T) on a cluster": -0.38, "HSE06-D3(BJ)": -0.36, "rev-vdW-DF2": -0.36, "RPBE": -0.01, "ωB97M-V": -0.38}, "agreement": "The slab's 4 methods with dispersion agree on the sign, and span 0.04 eV, or 10% of r²SCAN+rVV10's value.", "zero_point_term_to_add_eV": {"r²SCAN+rVV10": 0.07}}, {"quantity": "reaction energy", "definition": "The energy of the products apart less that of the reactants apart. It's negative where the step releases energy. The surface after was relaxed from this path's end, and may not be in its lowest form.", "eV": {"r²SCAN+rVV10": 0.12, "CCSD(T) on a cluster": 0.16, "HSE06-D3(BJ)": 0.1, "rev-vdW-DF2": 0.11, "RPBE": -0.23, "ωB97M-V": 0.15}, "agreement": "The slab's 4 methods with dispersion agree on the sign, and span 0.05 eV, or 42% of r²SCAN+rVV10's value. RPBE, without dispersion, has the opposite sign to r²SCAN+rVV10.", "zero_point_term_to_add_eV": {"r²SCAN+rVV10": 0.05}}, {"quantity": "reaction energy before anything leaves", "definition": "The energy of the path's end less that of the reactants apart.", "eV": {"r²SCAN+rVV10": -0.16, "CCSD(T) on a cluster": -0.11, "HSE06-D3(BJ)": -0.18, "rev-vdW-DF2": -0.15, "RPBE": -0.23, "ωB97M-V": -0.12}, "agreement": "The slab's 4 methods with dispersion agree on the sign, and span 0.06 eV, or 38% of r²SCAN+rVV10's value. RPBE, without dispersion, has the same sign as r²SCAN+rVV10.", "zero_point_term_to_add_eV": {"r²SCAN+rVV10": 0.1}}, {"quantity": "desorption energy of what leaves", "definition": "The energy of the products apart less that of the path's end. It includes the surface's relaxation afterwards, and no barrier to it was searched for.", "eV": {"r²SCAN+rVV10": 0.28, "CCSD(T) on a cluster": 0.27, "HSE06-D3(BJ)": 0.29, "rev-vdW-DF2": 0.26, "RPBE": 0.0, "ωB97M-V": 0.27}, "agreement": "The slab's 4 methods with dispersion agree on the sign, and span 0.03 eV, or 11% of r²SCAN+rVV10's value.", "zero_point_term_to_add_eV": {"r²SCAN+rVV10": -0.05}}], "rate_constants": {"about": "log₁₀ of rates in s⁻¹ over one saddle at one site, by harmonic transition-state theory. Each takes its method's energies, and r²SCAN+rVV10's quantum vibrations of the atoms that the zero-point terms cover, with those under 50 cm⁻¹ raised to that. The spread is that of the methods with dispersion. It isn't the whole error, since tunnelling, other paths, anharmonic motion and the other atoms' entropy are left out. None is given where a barrier is too low for the theory, or from a molecule that the method binds by under 3kT. They haven't been checked against measurements, and aren't rates of growth or etching.", "tables": [{"of": "From the gas over the saddle. It's for a free site and an ideal gas at 1 Torr, and holds while adsorbed molecules mostly desorb again. None is given where they would mostly fill the site.", "rates": [{"celsius": 100, "log10_per_second": {"r²SCAN+rVV10": -11.4, "CCSD(T) on a cluster": -13.9, "HSE06-D3(BJ)": -12.4, "rev-vdW-DF2": -11.7, "RPBE": -18.6, "ωB97M-V": -13.9}, "spread_in_decades": 2.5}, {"celsius": 200, "log10_per_second": {"r²SCAN+rVV10": -8.7, "CCSD(T) on a cluster": -10.7, "HSE06-D3(BJ)": -9.5, "rev-vdW-DF2": -9.0, "RPBE": -14.4, "ωB97M-V": -10.6}, "spread_in_decades": 2.0}, {"celsius": 300, "log10_per_second": {"r²SCAN+rVV10": -6.9, "CCSD(T) on a cluster": -8.6, "HSE06-D3(BJ)": -7.6, "rev-vdW-DF2": -7.1, "RPBE": -11.6, "ωB97M-V": -8.5}, "spread_in_decades": 1.7}, {"celsius": 400, "log10_per_second": {"r²SCAN+rVV10": -5.6, "CCSD(T) on a cluster": -7.0, "HSE06-D3(BJ)": -6.2, "rev-vdW-DF2": -5.8, "RPBE": -9.6, "ωB97M-V": -7.0}, "spread_in_decades": 1.4}]}, {"of": "From the adsorbed complex over the saddle. The molecule can desorb instead, so this doesn't rank gases by how readily they react.", "rates": [{"celsius": 100, "log10_per_second": {"r²SCAN+rVV10": -6.1, "CCSD(T) on a cluster": -8.5, "HSE06-D3(BJ)": -6.7, "rev-vdW-DF2": -6.0, "RPBE": null, "ωB97M-V": -8.4}, "spread_in_decades": 2.5}, {"celsius": 200, "log10_per_second": {"r²SCAN+rVV10": -2.5, "CCSD(T) on a cluster": -4.3, "HSE06-D3(BJ)": -2.9, "rev-vdW-DF2": -2.4, "RPBE": null, "ωB97M-V": -4.3}, "spread_in_decades": 1.9}, {"celsius": 300, "log10_per_second": {"r²SCAN+rVV10": -0.1, "CCSD(T) on a cluster": -1.7, "HSE06-D3(BJ)": -0.5, "rev-vdW-DF2": 0.0, "RPBE": null, "ωB97M-V": -1.7}, "spread_in_decades": 1.7}, {"celsius": 400, "log10_per_second": {"r²SCAN+rVV10": 1.5, "CCSD(T) on a cluster": 0.2, "HSE06-D3(BJ)": 1.2, "rev-vdW-DF2": 1.6, "RPBE": null, "ωB97M-V": 0.2}, "spread_in_decades": 1.4}]}, {"of": "Backwards from the path's end over the saddle. The molecule can desorb instead, so this doesn't rank gases by how readily they react.", "rates": [{"celsius": 100, "log10_per_second": {"r²SCAN+rVV10": -2.8, "CCSD(T) on a cluster": -4.6, "HSE06-D3(BJ)": -4.1, "rev-vdW-DF2": -3.0, "RPBE": null, "ωB97M-V": -4.7}, "spread_in_decades": 1.9}, {"celsius": 200, "log10_per_second": {"r²SCAN+rVV10": 0.1, "CCSD(T) on a cluster": -1.3, "HSE06-D3(BJ)": -0.9, "rev-vdW-DF2": 0.0, "RPBE": null, "ωB97M-V": -1.4}, "spread_in_decades": 1.5}, {"celsius": 300, "log10_per_second": {"r²SCAN+rVV10": 2.0, "CCSD(T) on a cluster": 0.8, "HSE06-D3(BJ)": 1.2, "rev-vdW-DF2": 1.9, "RPBE": null, "ωB97M-V": 0.8}, "spread_in_decades": 1.2}, {"celsius": 400, "log10_per_second": {"r²SCAN+rVV10": 3.3, "CCSD(T) on a cluster": 2.3, "HSE06-D3(BJ)": 2.6, "rev-vdW-DF2": 3.2, "RPBE": null, "ωB97M-V": 2.3}, "spread_in_decades": 1.0}]}]}, "notes": ["A separate search over sites and conformers found no product of this equation alone that lies more than 0.05 eV below this path's.", "The first path began above the adsorbed complex, and had its top at +1.23 eV from the reactants apart in r²SCAN+rVV10. So the potential also drove the step's bonds from that complex, and DFT tried the lowest of those paths. This record gives the second path. The first's last energy is +0.14 eV."], "states": {"about": "All of these are r²SCAN+rVV10's, unless a key names another method. An atom's number is its place in the cell, and a bonded neighbour is any atom within about 1.3 times the sum of the covalent radii, which at a saddle can be a mere contact. Energies count from the surface before the step, with any arriving gas far away. An imaginary wavenumber is from DFT's curvature along a direction that the optimiser's model gave, so its size is a lower limit. Stiff vibrations are the harmonic ones above 1300 cm⁻¹, of the atoms around the reacting bonds alone. A slab's gap and edges are those of the whole thin slab at its k-points, surface states and underside included, so they aren't the material's own. Where a molecule has no bound empty level, its LUMO is a state of its box. The dipole is the whole cell's, and is positive where its positive end is on top.", "in_order": [{"state": "the surface before the step", "is": "a minimum", "lengths_Å": {"Si159–N162": 1.72}, "bonded_neighbours_Å": {"Si159": "H160 1.49, N133 1.71, N171 1.72, N162 1.72", "N162": "C163 1.45, C161 1.45, Si159 1.72"}, "bader_charges_e": {"Si159": 3.12, "N162": -1.54}, "gap_eV": {"r²SCAN+rVV10": 3.73, "HSE06-D3(BJ)": 4.22}, "band_edges_from_the_vacuum_eV": {"r²SCAN+rVV10": {"highest_filled": -4.39, "lowest_empty": -0.66}, "HSE06-D3(BJ)": {"highest_filled": -4.98, "lowest_empty": -0.77}}, "dipole_e_Å": 0.64}, {"state": "the arriving gas", "is": "a molecule of NH₃", "lengths_Å": {"N179–H180": 1.01}, "stiff_vibrations_per_cm": [1669, 1671, 3472, 3592, 3593], "bonded_neighbours_Å": {"N179": "H181 1.01, H180 1.01, H182 1.01", "H180": "N179 1.01"}, "bader_charges_e": {"N179": -1.05, "H180": 0.35}, "homo_lumo_gap_eV": {"r²SCAN+rVV10": 6.23, "HSE06-D3(BJ)": 6.76}}, {"state": "the adsorbed complex", "is": "a minimum off the path, the lowest that was found with the gas whole, which may lie at another site", "energy_eV": -0.4, "lengths_Å": {"N179–H180": 1.02, "H180–N171": 2.22, "N179–H145": 2.39}, "bonded_neighbours_Å": {"H145": "N141 1.01", "N171": "C170 1.45, C172 1.45, Si159 1.74", "N179": "H182 1.01, H181 1.01, H180 1.02", "H180": "N179 1.02"}, "bader_charges_e": {"H145": 0.4, "N171": -1.51, "N179": -1.1, "H180": 0.4, "sum over the atoms from the gas": 0.0}, "gap_eV": {"r²SCAN+rVV10": 3.53, "HSE06-D3(BJ)": 3.98}, "dipole_e_Å": 0.89}, {"state": "the path's start", "is": "a minimum", "energy_eV": -0.32, "lengths_Å": {"H180–N162": 2.56, "Si159–N179": 4.35, "N179–H180": 1.02, "Si159–N162": 1.73}}, {"state": "the saddle", "is": "a saddle", "energy_eV": 0.95, "lengths_Å": {"H180–N162": 1.26, "Si159–N179": 1.98, "N179–H180": 1.33, "Si159–N162": 1.93}, "angles_deg": {"N179–H180–N162": 133, "Si159–N162–H180": 77, "H180–N179–Si159": 74, "N162–Si159–N179": 75}, "imaginary_wavenumber_per_cm": 1203, "bonded_neighbours_Å": {"Si159": "H160 1.53, N133 1.73, N171 1.75, N162 1.93, N179 1.98", "N162": "H180 1.26, C163 1.45, C161 1.45, Si159 1.93", "N179": "H181 1.01, H182 1.02, H180 1.33, Si159 1.98", "H180": "N162 1.26, N179 1.33"}, "bader_charges_e": {"Si159": 3.12, "N162": -1.37, "N179": -1.41, "H180": 0.5}, "gap_eV": {"r²SCAN+rVV10": 3.68, "HSE06-D3(BJ)": 4.17}, "dipole_e_Å": 0.72}, {"state": "the path's end", "is": "a minimum", "energy_eV": -0.16, "lengths_Å": {"H180–N162": 1.01, "Si159–N179": 1.71, "N179–H180": 3.86, "Si159–N162": 4.04}, "bonded_neighbours_Å": {"Si159": "H160 1.50, N179 1.71, N133 1.71, N171 1.72", "N162": "H180 1.01, C163 1.46, C161 1.46", "N179": "H182 1.01, H181 1.02, Si159 1.71", "H180": "N162 1.01"}, "bader_charges_e": {"Si159": 3.13, "N162": -1.04, "N179": -1.61, "H180": 0.34}, "gap_eV": {"r²SCAN+rVV10": 3.72, "HSE06-D3(BJ)": 4.15}, "dipole_e_Å": 0.82}, {"state": "the surface after the step", "is": "a minimum", "lengths_Å": {"Si159–N179": 1.72}, "stiff_vibrations_per_cm": [1573, 2163, 3337, 3563, 3661], "bonded_neighbours_Å": {"Si159": "H160 1.49, N133 1.71, N171 1.72, N179 1.72", "N179": "H181 1.01, H182 1.01, Si159 1.72"}, "bader_charges_e": {"Si159": 3.13, "N179": -1.56}, "gap_eV": {"r²SCAN+rVV10": 3.8, "HSE06-D3(BJ)": 4.29}, "band_edges_from_the_vacuum_eV": {"r²SCAN+rVV10": {"highest_filled": -4.4, "lowest_empty": -0.6}, "HSE06-D3(BJ)": {"highest_filled": -4.99, "lowest_empty": -0.71}}, "dipole_e_Å": 0.63}, {"state": "the leaving gas", "is": "a molecule of C₂H₇N", "lengths_Å": {"H180–N162": 1.01}, "bonded_neighbours_Å": {"N162": "H180 1.01, C163 1.45, C161 1.45", "H180": "N162 1.01"}, "bader_charges_e": {"N162": -1.03, "H180": 0.34}, "homo_lumo_gap_eV": {"r²SCAN+rVV10": 5.15, "HSE06-D3(BJ)": 5.61}}]}, "structures": {"about": "Positions in Å of the reacting groups and the atoms that hold them, with the vacuum along +z. The slab is periodic in its plane, so two bonded atoms may be printed a cell apart. The minima and saddles are r²SCAN+rVV10's.", "the path's start": "N133 1.99 8.95 14.46; Si159 2.37 9.46 16.04; H160 2.13 10.93 16.17; C161 0.10 8.02 16.85; N162 1.44 8.50 17.13; C163 1.67 8.66 18.56; H164 -0.02 7.84 15.79; H165 -0.68 8.73 17.18; H166 -0.08 7.07 17.37; H167 0.97 9.39 19.01; H168 2.68 9.01 18.74; H169 1.54 7.71 19.08; N171 4.02 9.28 16.50; N179 2.32 5.19 16.86; H180 2.42 6.14 17.22; H181 1.98 4.62 17.62; H182 1.58 5.25 16.16", "the saddle": "N133 1.95 8.91 14.45; Si159 2.45 9.19 16.08; H160 2.46 10.72 15.99; C161 -0.21 9.57 16.98; N162 1.13 9.31 17.49; C163 1.49 10.17 18.60; H164 -0.51 8.75 16.33; H165 -0.26 10.51 16.41; H166 -0.93 9.64 17.81; H167 1.58 11.22 18.27; H168 2.46 9.86 19.00; H169 0.74 10.12 19.39; N171 4.09 9.10 16.71; N179 2.05 7.32 16.58; H180 1.37 8.08 17.44; H181 2.77 6.74 16.99; H182 1.51 6.74 15.94", "the path's end": "N133 2.02 8.91 14.40; Si159 1.94 9.22 16.08; H160 1.59 10.66 16.28; C161 -1.50 9.60 18.66; N162 -0.40 8.94 19.35; C163 0.65 9.87 19.74; H164 -2.29 8.89 18.43; H165 -1.12 10.00 17.71; H166 -1.93 10.44 19.23; H167 1.11 10.28 18.84; H168 1.42 9.34 20.30; H169 0.28 10.71 20.35; N171 3.39 9.07 16.99; N179 0.84 8.06 16.69; H180 -0.76 8.46 20.17; H181 0.53 8.08 17.66; H182 0.12 7.73 16.08"}, "run_times": ["search for the lowest product with the learned potential PET-MAD and D3(BJ), 2 runs (182 to 188 atoms): 751 to 1,023 s each on 16 vCPUs (AMD EPYC, Intel Xeon).", "first guesses at the step's saddles with the learned potential PET-MAD and D3(BJ), 2 runs (182 to 188 atoms): 829 to 874 s each on 16 vCPUs (AMD EPYC, Intel Xeon).", "relaxations with a learned potential, and not DFT, 3 runs (172 to 182 atoms): 47 to 65 s each on one shared H100.", "checks of the proposed structures with the learned potential PET-MAD and D3(BJ), 3 runs (182 to 188 atoms): 111 to 318 s each on 8 vCPUs (AMD EPYC, Intel Xeon).", "r²SCAN+rVV10 relaxation in our DFT code, with the learned potential PET-MAD choosing the steps, 16 runs (159 to 182 atoms): 33 to 122 s each on 16 vCPUs (AMD EPYC, AMD EPYC 9755, Intel Xeon).", "r²SCAN+rVV10 single point in our DFT code, with a search for lower electronic states, 22 runs (159 to 182 atoms): 46 to 130 s each on 16 vCPUs (AMD EPYC, AMD EPYC 9755, Intel Xeon).", "r²SCAN+rVV10 relaxation of a molecule in our DFT code, with the learned potential PET-MAD choosing the steps, 6 runs (4 to 29 atoms): 14 to 41 s each on 8 vCPUs (AMD EPYC, AMD EPYC 9755).", "r²SCAN+rVV10 single point of a molecule in our DFT code, with a search for lower electronic states, 6 runs (4 to 29 atoms): 14 to 45 s each on 8 vCPUs (AMD EPYC, AMD EPYC 9755, Intel Xeon).", "search for the step's paths with the learned potential PET-MAD and D3(BJ) (182 atoms): 5,426 s on 16 vCPUs (Intel Xeon).", "searches for saddles and their ends with a learned potential, and not DFT, 3 runs (182 atoms): 43 to 326 s each on one shared H100.", "turning groups about their bonds, with no energies: 3 s on 4 vCPUs (Intel Xeon).", "r²SCAN+rVV10 search for saddles and their ends in our DFT code, with the learned potential PET-MAD choosing the steps, 2 runs (182 atoms): 1,014 to 2,129 s each on 16 vCPUs (AMD EPYC, AMD EPYC 9755).", "rev-vdW-DF2 single point in our DFT code, with a search for lower electronic states, 2 runs (172 to 178 atoms): 61 to 65 s each on 16 vCPUs (AMD EPYC).", "RPBE single point in our DFT code, with a search for lower electronic states, 2 runs (172 to 178 atoms): 41 to 46 s each on 16 vCPUs (AMD EPYC).", "HSE06-D3(BJ) single point in our DFT code, with a search for lower electronic states, 2 runs (172 to 178 atoms): 20 to 21 s each on one H200.", "ωB97M-V single point in our DFT code, with a search for lower electronic states, 2 runs (172 to 178 atoms): 29 to 32 s each on one H200.", "rev-vdW-DF2 single point of a molecule in our DFT code, with a search for lower electronic states, 3 runs (4 to 10 atoms): 11 to 22 s each on 8 vCPUs (AMD EPYC, Intel Xeon).", "RPBE single point of a molecule in our DFT code, with a search for lower electronic states, 3 runs (4 to 10 atoms): 7 to 11 s each on 8 vCPUs (AMD EPYC, Intel Xeon).", "HSE06-D3(BJ) single point of a molecule in our DFT code, with a search for lower electronic states, 3 runs (4 to 10 atoms): 15 to 24 s each on 8 vCPUs (AMD EPYC).", "ωB97M-V single point of a molecule in our DFT code, with a search for lower electronic states, 3 runs (4 to 10 atoms): 38 to 66 s each on 8 vCPUs (AMD EPYC).", "rev-vdW-DF2 single points on 4 structures in our DFT code, with a search for lower electronic states, 2 runs (182 atoms): 202 to 442 s each on 16 vCPUs (AMD EPYC 9755, Intel Xeon).", "RPBE single points on 4 structures in our DFT code, with a search for lower electronic states, 2 runs (182 atoms): 142 to 188 s each on 16 vCPUs (AMD EPYC, AMD EPYC 9755).", "HSE06-D3(BJ) single points on 4 structures in our DFT code, with a search for lower electronic states (182 atoms): 70 s on one H200.", "ωB97M-V single points on 4 structures in our DFT code, with a search for lower electronic states (182 atoms): 103 s on one H200.", "r²SCAN+rVV10 force constants by finite differences in our DFT code, 10 runs (172 to 182 atoms): 501 to 2,082 s each on 16 vCPUs (AMD EPYC, AMD EPYC 9755).", "r²SCAN+rVV10 force constants by finite differences in our DFT code, 3 runs (4 to 10 atoms): 47 to 217 s each on 8 vCPUs (AMD EPYC).", "search for paths from the adsorbed complex with the learned potential PET-MAD and D3(BJ) (182 atoms): 1,857 s on 8 vCPUs (AMD EPYC 9755).", "r²SCAN+rVV10 search for a saddle in our DFT code, with the learned potential PET-MAD choosing the steps (182 atoms): 239 s on 16 vCPUs (AMD EPYC 9755).", "HSE06-D3(BJ) single points on 4 structures in our DFT code, with a search for lower electronic states (182 atoms): 1,915 s on 16 vCPUs (AMD EPYC 9755).", "ωB97M-V single points on 4 structures in our DFT code, with a search for lower electronic states (182 atoms): 98 s on one H100.", "single points of a molecule or a capped cluster in HSE06-D3(BJ), ωB97M-V, r²SCAN+rVV10, in a triple-zeta basis, in our DFT code, 7 runs (4 to 21 atoms): 4 to 24 s each on 8 vCPUs (AMD EPYC, AMD EPYC 9755).", "CCSD(T) of a molecule or a capped cluster in a triple-zeta basis, with MP2 in a quadruple-zeta one, in our DFT code, 4 runs (17 to 21 atoms): 49 to 148 s each on 16 vCPUs (AMD EPYC 9755).", "CCSD(T) of a molecule or a capped cluster in a triple-zeta basis, with MP2 in a quadruple-zeta one, in our DFT code, 3 runs (4 to 11 atoms): 5 to 44 s each on 8 vCPUs (AMD EPYC, AMD EPYC 9755)."]}